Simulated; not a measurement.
{"formula": "Ag4RhF7", "space_group": "F-43m", "property": "surface energy and band edges", "of": {"face": "(1 1 1)", "terminations": ["3 Ag, with F at 0.77 Å beneath it as cut", "3 F, with Ag at 0.22 Å beneath it as cut"]}, "method": {"name": "r²SCAN on a slab", "program": "dft"}, "notes": ["The cut breaks 7.5 Ag–F (2.30 Å) bonds per nm², for the two new faces together.", "The slab's two sides differ, so its energy and stress are their means, and any pair of numbers is in the order of the terminations.", "The slab is bare and stoichiometric. A learned potential (PET-OMat) chose its cut.", "The remaining notes are on the crystal's structure and ground state.", "r²SCAN puts Cu's and Ag's filled d levels too high, so such a compound's gap is typically 1 to 2 eV too narrow, and can close."], "caution": "Some of these results are doubtful; see the notes after them.", "values": {"mean_surface_energy_J_per_m2": null, "ionisation_energy_eV": null, "electron_affinity_eV": null}, "structure": {"cell": {"a": 9.595}, "sites": [["Ag", "16e", 0.3894, 0.3894, 0.3894], ["Rh", "4a", 0, 0, 0], ["F", "4c", 0.25, 0.25, 0.25], ["F", "24f", 0.2072, 0, 0]], "relaxed_in": "r²SCAN", "starting_structure": "a calculated one, made by putting other elements into a structure from the Materials Project or the Crystallography Open Database and relaxing it with the learned potential PET-OMat", "slab": {"atoms": 36, "thickness_A": 16.6, "surface_cell": {"a": 6.78, "b": 6.78, "gamma": 120.0}}}, "ground_state": {"method": "r²SCAN", "program": "dft", "energy_above_hull_meV_per_atom": 108, "magnetic_order": "none"}, "notes_on_the_results": {"notes": ["As cut, the slab has an electric field inside, from a polar cut or from charge that passes between its sides, and it wasn't relaxed. Another termination of this face needn't have one. Such a field tilts a slab's levels, and makes its energy depend on its thickness. So its figures are unreliable, and none is given as a value."], "on_the_method": {"known_error": "None applies, since it gives no value."}}, "run_times": {"this_property": ["The learned potential PET-OMat, first guess at the structure, which DFT may not use (12 atoms): 13 s on 4 vCPUs (Intel Xeon).", "The learned potential PET-OMat, screening and relaxations of candidate slabs, 4 runs (at most 128 atoms): from 3.3 min (1 face) to 10 min (8 faces) on 16 vCPUs, summing to 24 min.", "r²SCAN relaxation in a fixed cell, 10 runs (cell with vacuum): from 45 s (36 atoms, 12 k-points, 7 steps) to 33 min (192 atoms, 8 k-points, 25 steps) on 16 vCPUs (AMD EPYC), summing to 70 min.", "r²SCAN single point, 22 runs: from 7 s (12 atoms, 160 k-points) to 12 min (192 atoms, 18 k-points, cell with vacuum) on 16 vCPUs, summing to 61 min.", "r²SCAN single point, 5 runs: from 31 s (12 atoms, 150 k-points) to 4.8 min (12 atoms, 960 k-points) on 4 vCPUs (Intel Xeon), summing to 10 min.", "r²SCAN single point with band energies, 2 runs (bands at 14 k-points, cell with vacuum): 97 s (60 atoms, 15 k-points) and 3.2 min (72 atoms, 40 k-points) on 16 vCPUs.", "r²SCAN single point with band energies (192 atoms, 18 k-points, bands at 9 k-points, cell with vacuum): 10 min on 32 vCPUs (AMD EPYC).", "r²SCAN single point with band energies, 2 runs (12 atoms, bands at 1 k-point): 12 s (4×4×4 k-mesh) and 13 s (5×5×5 k-mesh) on 4 vCPUs (Intel Xeon).", "HSE06 single point (12 atoms, 4×4×4 k-mesh): 20 s on 16 vCPUs (AMD EPYC).", "Together these used 49 vCPU-hours.", "These runs were for 7 cuts of its faces together."]}}